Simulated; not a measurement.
{"formula": "Li3N", "space_group": "P6/mmm", "property": "a first look at the mean thermal expansion and, from orthorhombic up, each axis's", "method": {"name": "quasi-harmonic phonons in a learned potential, starting from the crystal as relaxed in r²SCAN", "program": "the learned potential PET-OMat", "settings": {"potential": "PET-OMat"}, "in_general": "The potential, not DFT, relaxes the crystal, whose phonons are calculated with it pulled and pushed. Grüneisen's relation gives the expansion, at the volume of 0 K. A potential's phonons can change erratically with strain. Which axis expands most is often wrong. The potential gives the forces and stresses. Our own scripts relax the crystal and take its compliance and force constants by finite differences, phonopy interpolates those, and the scripts sum over the modes."}, "caution": "Some of these results are doubtful; see the notes after them.", "values": {"mean_linear_thermal_expansion_at_300_K_by_a_learned_potential_in_10⁻⁶/K": null, "mean_linear_thermal_expansion_from_300_to_1000_K_by_a_learned_potential_in_10⁻⁶/K": null, "mean_Grüneisen_parameter_at_300_K_by_a_learned_potential": null, "thermal_pressure_coefficient_at_300_K_by_a_learned_potential_in_MPa/K": null, "Reuss_bulk_modulus_at_300_K_by_a_learned_potential_in_GPa": null, "heat_capacity_at_constant_pressure_at_300_K_by_a_learned_potential_in_J/(K·mol_of_atoms)": null, "thermal_expansion_along_a_at_300_K_by_a_learned_potential_in_10⁻⁶/K": null, "thermal_expansion_along_b_at_300_K_by_a_learned_potential_in_10⁻⁶/K": null, "thermal_expansion_along_c_at_300_K_by_a_learned_potential_in_10⁻⁶/K": null}, "structure": {"cell": {"a": 3.61, "c": 3.856}, "sites": [["Li", "1a", 0, 0, 0], ["Li", "2d", "1/3", "2/3", 0.5], ["N", "1b", 0, 0, 0.5]], "relaxed_in": "r²SCAN", "starting_structure": "a measured one from the Crystallography Open Database"}, "notes_on_the_results": {"notes": ["Thermal expansion, quasi-harmonic to first order, in the learned potential PET-OMat, which learned PBE: not settled, since on a structure that the potential relaxed and DFT didn't, the crystal's phonons, averaged over its pulls and pushes, have an imaginary mode of 37i cm⁻¹ at q = (0.03, 0, 0.03), which has 100% of its kinetic energy on Li. It may be unstable, or turn so under a slight strain, but a potential can also invent such a mode. Here q is in the reciprocal axes of the conventional cell."]}, "run_times": {"this_calculation": ["The learned potential PET-OMat, relaxation (4 atoms): 11 s on 4 vCPUs (Intel Xeon).", "The learned potential PET-OMat, relaxation, and quasi-harmonic phonons in supercells (4-atom unit cell): 69 s on 4 vCPUs (Intel Xeon).", "Together these used 5.3 vCPU-minutes."]}}